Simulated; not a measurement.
{"material": "amorphous Ge₂₉Ga₂₈Te₂₆Se₁₇", "family": "infrared chalcogenide glasses", "design": {"base": "Ge", "second": "Se", "second_percent": 17, "third": "Te", "third_percent": 26, "fourth": "Ga", "fourth_percent": 28}, "nominal_atomic_percent": {"Ga": 28.0, "Ge": 29.0, "Se": 17.0, "Te": 26.0}, "method": "One cell of this glass, which learned potentials quenched from the melt and DFT then relaxed. One cell's values scatter about the glass's. The melts were cooled under a load, which was chosen to bring six trial glasses near their measured densities. So fast a quench leaves more disorder than a real glass has, and the composition may really crystallise or unmix. VASP then calculated the cells in r²SCAN+rVV10 at one k-point, without spin. A cell counts as relaxed if no force is over 0.15 eV/Å. A learned potential proposes how the ions follow a strain or a field, and directions in which it slides are pinned. That can leave one cell's modulus a fifth too high. The moduli are Voigt's averages, an upper bound. Neighbours are counted within 0.4 Å of the sum of their covalent radii but not across four-membered rings, and their means are over the atoms. The mean bond length averages each kind of bond's median. The formation energy is from the elements' crystals and molecules, whose runs had their own cutoff and k-meshes, with no correction. The electrons' responses are plain r²SCAN's. The spectrum is of independent electrons on a finer mesh, with the empty bands raised by HSE06's shift. Tauc's line is fitted where α is 100,000 to 400,000 per cm. The index is at 1550 nm, from that spectrum alone. The index leaves out the defects' absorption, below the Tauc gap or under 0.25 eV in r²SCAN. A nearly gapless cell's index can be a fifth from the others'.", "check_against_measurements": {"summary": "Against measurements on chalcogenide films and glasses, this method's mean error, and its root-mean-square error in a change, were: density 3% low and 4% (32 cases, and 1 with no value); Young's modulus 14% low and 20% (32 cases); index 7% high and 11% (18 cases); dielectric constant κ 4% high and 24% (8 cases, and 2 with no value); Tauc gap 22% low and 29% (27 cases). Over amorphous materials of all sorts, they were 1% high and 2% for 50 bond lengths, and 1% high and 13% for 53 coordination numbers. Between like materials the Tauc gap did no better than predicting no change. There were too few cases to judge dielectric constant κ. No formation energy or thermal conductivity was compared.", "properties": {"density": {"bar": "met", "least_change_taken_as_resolved": "10%"}, "Young's modulus": {"bar": "missed, with an error in a change of 20%, against a bar of 13% and 44% for predicting no change", "least_change_taken_as_resolved": "22%"}, "refractive index": {"bar": "missed, with an error in a change of 11%, against a bar of 3.5% and 22% for predicting no change", "least_change_taken_as_resolved": "13%"}, "mean bond length": {"bar": "missed, with an error in a change of 2.7% among films, against a bar of 2% and 22% for predicting no change", "least_change_taken_as_resolved": "4%"}, "mean coordination number": {"bar": "missed, with an error in a change of 13% (15% among films), against a bar of 10% and 69% for predicting no change", "least_change_taken_as_resolved": "17%"}}, "failed": {"Tauc gap, between like materials": "an error in a change of 29%, against a bar of 9% and 24% for predicting no change"}}, "atoms_in_the_cell": {"Ga": 28, "Ge": 29, "Se": 17, "Te": 26}, "density_g_per_cm3": 5.14, "youngs_modulus_gpa": 42.618, "mean_coordination": 3.4, "mean_bond_length_angstrom": 2.56, "formation_energy_ev_per_atom": -0.188, "static_dielectric_constant": 16.196, "refractive_index": 3.589, "tauc_gap_ev": 0.947, "bulk_modulus_gpa": 27.601, "shear_modulus_gpa": 17.148, "electronic_dielectric_constant": 11.199, "hse06_gap_between_levels_at_gamma_ev": 1.04, "failures": [], "structure_from_the_learned_potential": {"cubic_cell_side_angstrom": 14.099, "positions_angstrom": {"Ga": [[13.46, 3.602, 9.286], [13.673, 8.053, 14.069], [7.782, 5.073, 5.846], [8.486, 10.45, 9.493], [4.924, 8.227, 3.087], [3.298, 5.305, 3.378], [9.489, 4.221, 9.747], [10.364, 9.215, 2.999], [4.367, 11.036, 9.183], [1.805, 11.462, 0.046], [5.006, 0.175, 12.002], [12.069, 7.74, 9.151], [0.268, 0.83, 1.991], [5.299, 12.083, 13.02], [10.06, 8.228, 13.593], [7.681, 2.909, 13.338], [11.089, 4.136, 3.728], [4.353, 3.304, 0.751], [0.799, 9.896, 6.973], [6.605, 6.769, 14.03], [13.126, 14.036, 12.85], [11.14, 0.961, 7.352], [3.902, 0.057, 1.461], [0.042, 13.541, 5.306], [8.847, 13.345, 12.124], [10.9, 1.804, 0.213], [1.588, 3.003, 6.923], [3.861, 6.61, 6.462]], "Ge": [[6.856, 2.847, 5.072], [1.56, 0.606, 6.773], [12.143, 11.972, 9.679], [13.422, 5.343, 0.459], [7.875, 3.277, 1.625], [13.66, 13.825, 10.435], [3.899, 13.425, 9.929], [7.41, 9.811, 11.593], [2.386, 9.56, 8.766], [6.297, 6.86, 6.774], [8.12, 2.064, 9.742], [11.311, 3.053, 5.99], [7.245, 1.082, 11.836], [12.688, 9.656, 10.577], [13.651, 9.64, 3.624], [6.573, 10.77, 7.998], [5.14, 0.294, 8.003], [9.767, 12.445, 10.023], [9.987, 2.482, 2.385], [10.111, 12.128, 4.966], [12.107, 7.469, 2.042], [7.638, 5.672, 1.923], [5.868, 2.472, 2.656], [8.133, 7.63, 12.352], [1.022, 9.56, 10.825], [6.877, 9.23, 6.075], [9.133, 0.155, 8.497], [8.333, 6.379, 10.285], [1.721, 0.36, 9.247]], "Se": [[7.71, 11.477, 13.36], [5.759, 5.934, 3.537], [8.777, 9.139, 1.331], [6.104, 0.142, 2.314], [3.974, 11.785, 1.026], [12.018, 9.627, 12.999], [12.794, 0.76, 3.82], [3.432, 1.347, 13.54], [2.447, 4.634, 1.33], [10.814, 13.568, 13.65], [5.829, 10.129, 4.166], [14.051, 12.864, 0.684], [9.843, 4.62, 7.252], [2.352, 0.965, 3.033], [1.691, 11.669, 11.773], [12.148, 1.544, 9.64], [9.998, 3.3, 12.621]], "Te": [[1.26, 7.352, 12.143], [1.246, 9.36, 1.473], [3.661, 4.016, 5.69], [9.547, 9.524, 5.524], [4.799, 9.876, 11.565], [11.988, 5.39, 10.545], [9.487, 8.077, 8.647], [12.138, 12.56, 6.899], [13.556, 4.501, 6.828], [5.935, 6.714, 9.368], [7.244, 13.123, 6.927], [12.913, 8.328, 6.691], [9.071, 1.28, 4.565], [11.759, 11.45, 2.881], [3.866, 14.034, 5.805], [1.386, 11.28, 4.79], [9.315, 6.172, 3.954], [5.619, 4.583, 12.856], [10.738, 5.794, 0.466], [2.439, 6.947, 8.609], [13.542, 2.378, 14.056], [4.63, 8.284, 0.565], [6.176, 2.712, 8.018], [2.601, 7.662, 4.37], [13.377, 5.437, 3.23], [1.928, 3.016, 9.734]]}}, "structure_relaxed_by_dft": {"cubic_cell_side_angstrom": 14.122, "positions_angstrom": {"Ga": [[13.489, 3.635, 9.287], [13.705, 8.069, 13.994], [7.855, 5.124, 5.9], [8.467, 10.349, 9.472], [4.923, 8.242, 3.063], [3.315, 5.315, 3.409], [9.551, 4.141, 9.859], [10.311, 9.379, 3.001], [4.341, 11.103, 9.173], [1.75, 11.512, 0.058], [4.97, 0.123, 12.049], [12.098, 7.767, 9.096], [0.083, 0.911, 1.853], [5.249, 12.056, 13.034], [10.016, 8.257, 13.58], [7.635, 2.861, 13.327], [11.128, 4.131, 3.731], [4.352, 3.296, 0.797], [0.514, 10.292, 7.015], [6.602, 6.752, 14.082], [13.092, 14.036, 12.88], [11.324, 0.859, 7.416], [3.862, 14.099, 1.539], [0.608, 13.822, 4.728], [8.797, 13.315, 12.063], [10.846, 1.849, 0.138], [1.584, 3.02, 6.916], [3.865, 6.677, 6.482]], "Ge": [[6.976, 2.956, 4.968], [1.549, 0.598, 6.782], [12.126, 11.961, 9.778], [13.421, 5.513, 0.465], [7.878, 3.227, 1.617], [13.67, 13.809, 10.501], [3.893, 13.472, 9.942], [7.38, 9.766, 11.58], [2.282, 9.766, 8.676], [6.308, 6.89, 6.806], [8.195, 1.994, 9.693], [11.275, 2.95, 5.968], [7.208, 1.053, 11.796], [12.737, 9.651, 10.571], [13.667, 9.675, 3.667], [6.553, 10.778, 7.996], [5.196, 0.338, 8.038], [9.736, 12.354, 10.018], [10.017, 2.466, 2.376], [10.336, 12.109, 5.371], [12.1, 7.533, 2.112], [7.628, 5.633, 1.929], [5.872, 2.426, 2.695], [8.082, 7.582, 12.36], [1.042, 9.619, 10.827], [6.896, 9.256, 6.065], [9.226, 0.05, 8.478], [8.331, 6.282, 10.327], [1.69, 0.313, 9.269]], "Se": [[7.68, 11.469, 13.341], [5.767, 5.955, 3.557], [8.751, 9.179, 1.326], [6.044, 0.082, 2.432], [3.927, 11.744, 1.062], [12.011, 9.643, 12.97], [12.782, 0.764, 3.795], [3.422, 1.313, 13.659], [2.392, 4.511, 1.424], [10.749, 13.627, 13.622], [5.936, 10.127, 4.085], [13.974, 12.864, 0.716], [9.873, 4.537, 7.311], [2.149, 0.953, 3.048], [1.671, 11.741, 11.817], [12.191, 1.564, 9.711], [9.934, 3.42, 12.636]], "Te": [[1.332, 7.399, 12.124], [1.147, 9.402, 1.45], [3.689, 4.058, 5.75], [9.587, 9.493, 5.56], [4.76, 9.881, 11.527], [12.096, 5.45, 10.556], [9.486, 7.979, 8.672], [12.548, 12.353, 7.163], [13.535, 4.471, 6.804], [5.926, 6.738, 9.411], [7.246, 13.142, 6.944], [13.036, 8.26, 6.639], [9.055, 1.252, 4.557], [11.765, 11.566, 3.088], [3.903, 14.024, 5.87], [1.481, 11.294, 4.7], [9.335, 6.18, 3.927], [5.582, 4.555, 12.906], [10.714, 5.89, 0.529], [2.415, 7.149, 8.59], [13.502, 2.404, 13.919], [4.56, 8.207, 0.545], [6.311, 2.724, 7.917], [2.618, 7.682, 4.336], [13.412, 5.482, 3.234], [1.925, 2.982, 9.714]]}}, "run_times": ["melt and quench on a learned NEP in LAMMPS, and an anneal on PET-MAD-S 1.6, 6 runs (100 atoms): 732 to 769 s each on 4 vCPUs (Intel Xeon).", "r²SCAN+rVV10 relaxation in VASP, 6 runs (100 atoms): 334 to 838 s each on 16 vCPUs (AMD EPYC, Intel Xeon).", "r²SCAN response to a field in VASP, 4 runs (100 atoms): 1,175 to 3,527 s each on 16 vCPUs (AMD EPYC, Intel Xeon).", "r²SCAN+rVV10 force constants in VASP, 4 runs (100 atoms): 384 to 663 s each on 16 vCPUs (AMD EPYC, Intel Xeon).", "r²SCAN+rVV10 elastic constants in VASP, 6 runs (100 atoms): 574 to 1,224 s each on 16 vCPUs (AMD EPYC, Intel Xeon).", "HSE06 levels in VASP, 4 runs (100 atoms): 216 to 311 s each on 16 vCPUs (AMD EPYC).", "r²SCAN optical spectrum in VASP, 4 runs (100 atoms): 326 to 616 s each on 16 vCPUs (AMD EPYC, Intel Xeon)."]}